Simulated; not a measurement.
{"fragment": "CHCHCH(O)CHCCC", "formula": "C7H4O", "face": "Ru(10-11)", "about": "Part of a network of reactions for the thermal atomic layer deposition of Ru on itself. The slab was cut from the crystal at rev-vdW-DF2's lattice (a = 2.711, c = 4.276 Å), and is 6.5 Å thick, with its lowest 50% of atoms held. In rev-vdW-DF2 its surface energy is 10% above that of the lowest face that was tried, (0001). In rev-vdW-DF2's tests of this slab with Cl, CO and an adatom, a finer k-mesh than the energies' moved an energy of adsorption by up to 0.02 eV (1.0%), a wider cell (where the site was the same) by 0.008 eV (0.4%), and more held layers by 0.09 eV (4.8%), where the percentages are of those energies' mean size.", "method": "Plane-wave PAW DFT. rev-vdW-DF2 made the structures and vibrations, from starts that learned potentials proposed, and r²SCAN+rVV10, optB88-vdW and RPBE are single points on those structures. optB88-vdW is close kin to rev-vdW-DF2, so their agreement shows little, and RPBE has no dispersion, so it binds large fragments too weakly. A star marks what is adsorbed. Each fragment is alone in its cell on a clean face, where a film that grows is crowded and rough. Energies are electronic, with no zero-point energy unless they say so. The slab is Ru56, with its lowest 28 atoms held, in a cell of 0.93 nm² by 22.5 Å, with a dipole correction. Its k-mesh is 2×2 shifted for structures and 3×3 for energies, which are extrapolated from a Gaussian smearing of 0.2 eV. Each energy had a search for lower electronic states. rev-vdW-DF2's also tested for a magnet, and the other methods have spin only where it found one. Free molecules and solids were relaxed in rev-vdW-DF2 too, in cells and meshes of their own, and each method has one cutoff for them and the slab. Atoms count as bonded within 1.22 times the sum of their covalent radii plus 0.1 Å, and hollows of different stacking aren't told apart. Wavenumbers are with the slab held still, so by the reduced mass the stretch of a bond to one of its atoms is too low, by up to about half where that atom is much the lighter.", "search": "The learned potential PET-MAD relaxed 112 starts, which were made by docking it at random sites. It then tried 96 changes to the lowest. Another learned potential relaxed 144 more starts. DFT relaxed 5 of the proposed structures.", "known_errors": ["Against 9 binding energies of H, O and small molecules on Ru, Rh and Ir, derived from measurements, the mean absolute error was 0.33 eV (29% of the mean size) in rev-vdW-DF2, 0.49 (43%) in r²SCAN+rVV10, 0.33 (29%) in optB88-vdW and 0.29 (25%) in RPBE. In rev-vdW-DF2, all of them were too strong. RPBE's error is mostly that of NH₃ and two alkanes, which it binds too weakly or not at all. In rev-vdW-DF2, 7 differences between them of over 0.2 eV (0.61 on average) were 25% off, and 100% had the right sign. So rev-vdW-DF2 missed our pass mark (0.2 eV and 25%, with differences under 50% off and 85% right in sign). Trends between faces are barely tested. No measured case had a halogen, a precursor or a large ligand, or was on Mo or a compound.", "A random 75 early fragments were searched again, about three times as hard and from another seed. In rev-vdW-DF2 that found a state over 0.1 eV lower (3% of a mean formation energy) in 6 of them, by at most 0.8 eV. The larger ones among them had had about 50 to 65 starts on PET-MAD, where later ones have 112."], "first_starts_that_became_something_else_on_PET-MAD": {"CHCHC(O)CHCCC* + H*": 16, "CCCCHCHO* + C2H2*": 12, "cyclo[CH(CCC)CH(CHCH)O]*": 3, "CHCHCHO* + CHCCC*": 3, "others": 18}, "formation_energy_eV": {"reaction": "7 CH4(g) + H2O(g) → CHCHCH(O)CHCCC* + 13 H2(g)", "rev-vdW-DF2": 6.86, "r²SCAN+rVV10": 7.58, "optB88-vdW": 7.15, "RPBE": 10.0, "range": "3.14 eV, 40% of their mean size (0.72 eV without RPBE)", "signs": "agree"}, "in_rev-vdW-DF2": {"bonded": "C to 4 Ru; C to 2 Ru (×2); C to 1 Ru (×2); O to 2 Ru; C to 3 Ru; H to 1 Ru", "bonds_to_the_slab_Å": {"C1–Ru(s)": [2.12, 2.17, 2.19, 2.32], "C2–Ru(s)": [2.08, 2.14], "C3–Ru(s)": [2.15, 2.26], "C4–Ru(s)": [2.17], "O8–Ru(s)": [2.07, 2.1], "C9–Ru(s)": [2.22], "C11–Ru(s)": [2.03, 2.13, 2.32], "H12–Ru(s)": [1.92]}, "own_bonds_Å": {"C1–C2": 1.39, "C2–C3": 1.43, "C3–C4": 1.45, "C4–C6": 1.51, "C6–O8": 1.47, "C6–C9": 1.52, "C9–C11": 1.44, "C11–H12": 1.17}, "bader_charge_e": -1.92, "bader_charges_e": {"C1": -0.39, "C2": -0.41, "C3": -0.18, "C4": -0.09, "C6": 0.46, "O8": -0.93, "C9": -0.1, "C11": -0.39}, "work_function_eV": {"clean": 5.2, "with_it": 4.55}, "d_band_centre_of_the_bonded_atoms_when_clean_eV": -1.38, "largest_move_of_a_slab_atom_Å": 0.22, "wavenumbers_cm-1": "187 213 291 329 344 351 361 373 389 401 427 438 492 506 524 564 663 722 764 829 866 874 916 1003 1120 1187 1197 1230 1261 1287 1346 1406 2228 2838 2994 3007", "poses_and_their_eV_above_it_on_the_structures_mesh": [["C to 4 Ru; C to 2 Ru (×2); C to 1 Ru (×2); O to 2 Ru; C to 3 Ru; H to 1 Ru", 0.0], ["C to 4 Ru; C to 2 Ru (×3); C to 1 Ru (×2); O to 2 Ru", 0.08], ["C to 4 Ru; C to 2 Ru (×2); C to 1 Ru (×2); O to 2 Ru; C to 3 Ru", 0.14], ["C to 4 Ru; C to 2 Ru (×3); C to 1 Ru (×2); O to 2 Ru", 0.29], ["C to 3 Ru; C to 2 Ru (×3); C to 1 Ru (×2); O to 1 Ru", 0.56]], "structure_Å": "C1 0.00 0.00 0.97; C2 0.11 1.32 1.37; C3 0.09 2.75 1.33; C4 0.94 3.78 1.90; H5 1.79 3.48 2.53; C6 0.32 5.12 2.25; H7 0.07 5.13 3.34; O8 -0.98 5.26 1.59; C9 1.18 6.33 1.94; H10 0.86 7.22 2.50; C11 2.53 6.35 1.45; H12 3.11 7.27 1.91; Ru(s) 1.35 1.18 -0.29; Ru(s) 1.31 -1.50 -0.22; Ru(s) -1.52 1.20 -0.01; Ru(s) 3.58 8.00 0.20; Ru(s) 1.27 3.85 -0.25; Ru(s) -1.37 3.82 0.16; Ru(s) -1.38 6.65 0.08; Ru(s) 1.28 6.63 -0.25; Ru(s) 3.52 5.22 0.09"}, "run_times": ["a search for a fragment's poses with the learned potential PET-MAD (68 atoms): 1,013 s on 16 vCPUs (Intel Xeon).", "relaxations with a learned potential, and not DFT (68 atoms): 10 s on one shared H100.", "rev-vdW-DF2 relaxation of a slab, 6 runs (56 to 68 atoms): 27 to 303 s each on 16 vCPUs (AMD EPYC, Intel Xeon).", "rev-vdW-DF2 single point on a slab, with a search for lower electronic states, 4 runs (56 to 68 atoms): 19 to 218 s each on 16 vCPUs (AMD EPYC).", "r²SCAN+rVV10 single point on a slab, with a search for lower electronic states, 2 runs (56 to 68 atoms): 134 to 144 s each on 16 vCPUs (AMD EPYC).", "optB88-vdW single point on a slab, with a search for lower electronic states, 2 runs (56 to 68 atoms): 44 to 45 s each on 16 vCPUs (AMD EPYC).", "RPBE single point on a slab, with a search for lower electronic states, 2 runs (56 to 68 atoms): 30 to 65 s each on 16 vCPUs (AMD EPYC, Intel Xeon).", "rev-vdW-DF2 force constants of an adsorbate by finite differences in the DFT code, 2 runs (68 atoms): 593 to 1,351 s each on 16 vCPUs (AMD EPYC, Intel Xeon)."]}